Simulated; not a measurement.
{"property": "capture of carriers at a defect's level", "host": "silicon", "formula": "Si", "space_group": "Fd-3m", "defect": "an interstitial Cd", "symbol": "Cd_i", "level": "(+1/0)", "method": "Every value is calculated by DFT, and not measured, in our plane-wave PAW DFT code. Each is under its method's name: the screened hybrid HSE06; DD-r²SCAN, which is r²SCAN with a share of 1/ε∞ = 0.089 of unscreened exact exchange; the middle-range hybrid HISS; or plain r²SCAN, whose gap is too narrow. The cell has 216 sites, on r²SCAN's lattice, with a shifted 2×2×2 k-mesh and smooth cutoffs centred on 300 eV (HSE06 and HISS) and 390 eV (DD-r²SCAN and r²SCAN). Each charge's start came from a search of many sites, shapes and spins in r²SCAN and HSE06. HSE06 relaxed those starts. To find two states that a downhill path joins, one charge's structure is then given the other charge and relaxed. Each method relaxed both states at those spins, and followed each along the line through the minima, with closed shells kept unpolarised. Lower electronic states were searched for at both minima's structures, and not at the other points. The points take a looser SCF tolerance than the default, which moved a test's energy by under 0.2 meV. Where the carrier leaves its orbital on the defect, the difference of the two curves is extended as a straight line. Levels have Kumagai and Oba's correction (Phys. Rev. B 89, 195205), and count from that method's own band edges. Cross-sections follow Alkauskas, Yan and Van de Walle (Phys. Rev. B 90, 075202), on each method's anharmonic curves. All take HSE06's electron–phonon coupling with the bands within 26 meV of the edge, uncorrected for the cell's charge, and a point charge's Sommerfeld factor at HSE06's harmonic mean mass. That analysis is by our own code. There is no spin–orbit coupling, dispersion term, vibrational entropy or narrowing of the gap by vibrations.", "lab_check": {"result": "This kind missed most of the marks that were set before it was compared with measurements. Only its levels passed. The figures are HSE06's, mostly for Si, Ge and GaN, and no gate oxide or silicon nitride was checked.", "levels": "Passed in HSE06 and DD-r²SCAN, and missed in the other two. 55 of 57 were found, and missed by 0.13 eV on average (10% of the gap), and by up to 0.67. DD-r²SCAN's missed by 0.13, HISS's by 0.18 and r²SCAN's by 0.28. Differences within a host missed by 0.14 eV, which is 90% of their mean size, though those over 0.2 eV had the right sign in 93% of pairs. The only three in oxides (Ga₂O₃ and ZnO) were all about 0.4 eV too shallow (34 to 71% of their depth). HSE06's gaps of GaN and AlN are 8% too narrow, and the other hybrids' 5 to 16% too wide. Oxides' gaps may be further off.", "relaxation_energies": "Missed. 20 were too large by 0.17 eV on average (53% of the measured mean), as an offset and not a factor, and the other hybrids' were larger still. In GaN about 0.07 eV of that comes from how the measured ones are defined. Changes within a host were good to 28%, and those over 0.1 eV had the right sign in 96% of pairs. Ten phonon energies were 37% too low, largely as they leave out the ions beyond the cell.", "light": "Missed. All 16 energies were too low, by 0.45 eV on average (17%; DD-r²SCAN's missed by 12% and HISS's by 11%) and by up to 1.3 in ZnO, though changes over 0.2 eV within a host all had the right sign. Ten widths in GaN were within 11% on average, but their order was unreliable.", "cross_sections": "Missed badly. 30 of 44 got a value. The 16 that release under three times their relaxation energy were off by a median factor of 10, and by up to 10⁵. The other 14 were off by a median factor of about 6,000, and by up to 10¹⁰ or more, nearly all too low, as were all 7 at attractive centres.", "barriers": "Missed. The cross-sections' own had a value for only 11, which missed by 0.02 eV on average, or as much as their size. Of the 16 classical barriers on the curves, 8 were under 0.1 eV, and the rest were 0.12 to 2.3 eV. So a high barrier or a small cross-section here doesn't show that the real capture is slow."}, "known_error": "A random sample, of 69 levels of 25 defects, was repeated in HSE06 in a cell about twice as large, at one k-point. In gaps over 2 eV the levels moved by 0.3% of the gap on average, the relaxation energies by 1.5% of their mean and the barriers by 5% of theirs. In narrower gaps those were 1.3%, 7% and 27%, the last mostly in a few cases. Cross-sections typically moved under twofold, but at worst by over 10⁵ (in Ge). By the later, fuller set of those repeats, about one in nine distances between the minima, and one in seven Huang–Rhys factors, moved by 10% or more. Searching 26 crossings in all coordinates changed their barriers by about 20% of their mean, and lowered 5 by over 0.1 eV. In a small cell, VASP's HSE06 repeated 172 sums of the two relaxation energies to 0.3% of their mean in the wider gaps, and to 0.5% in the narrower. In one more it ended in another electronic state, and was 55% higher. A barrier that rests on an extended curve is rough. Searching 47 defects again, with three times the random moves, found a state that was over 0.1 eV lower at 5 of their 154 stable charges (3%), all in oxides.", "definitions": "Q is the mass-weighted distance along the straight line from the higher charge's minimum (x = 0) to the lower's (x = 1). A charge's relaxation energy is its energy at the other's structure above its own minimum. Its phonon energy is from the cell's curvature along Q about that minimum, and its Huang–Rhys factor counts the phonons in its relaxation. A barrier on the curves is the least classical energy at which the two states meet, with the carrier at its band's edge. Tunnelling or a crossing off the line can make a real activation energy far lower, and a repulsive centre's field adds to it. Marcus's is (released − λ)²/4λ, for the mean relaxation energy λ, where the two are within twofold. A capture is inverted if it releases more than the final charge's relaxation energy. Light's energies are vertical ones, between the level and that band's edge. They're given where they lie in the gap and both charges keep the carrier on the defect, and don't show that it glows. A width is at half height, for a Gaussian. It takes one vibration along the line for all those in the cell, and so is narrower than they would give wherever soft and stiff ones both take part. A cross-section is for direct capture by many phonons alone, into one final structure, and is the coefficient over √(3kT/m), with the density-of-states mass. It leaves out capture through excited or hydrogen-like states, other vibrations, Auger capture and light, so a real one can be far larger. The carrier is taken to be in its band, though many oxides trap holes by themselves. A host's atom between the sites, with an empty site beside it, has sometimes just swung aside by about 1 Å, with its bonds whole. A small v is a vacancy.", "notes_with_values_in_HSE06_unless_they_name_another_method": ["Some of these results are doubtful; see the notes after them."], "band_gap_eV": {"HSE06": 1.14, "DD-r²SCAN": 1.15, "HISS": 1.42, "r²SCAN": 0.77}, "level_above_valence_band_eV": {"HSE06": 0.04, "DD-r²SCAN": 0.07, "HISS": 0.28, "r²SCAN": -0.13}, "distance_between_the_minima_u½Å": {"HSE06": 14.63, "DD-r²SCAN": 15.26, "HISS": 15.47, "r²SCAN": 15.2}, "longest_move_of_an_atom_Å": {"HSE06": 1.33, "DD-r²SCAN": 1.38, "HISS": 1.4, "r²SCAN": 1.37}, "states": [{"charge": 1, "net_spin_μB": 1, "structure_in_HSE06": "One Cd lies between the sites, with 7 Si at 2.45 to 2.92 Å. One Si lies between the sites, with 4 Si at 2.30 to 2.96 Å and 1 Cd at 2.51 Å. A 4-fold site of Si is empty, 1.58 Å from the Cd and 1.22 Å from the Si. Those two atoms are 2.51 Å apart.", "relaxation_is_a_rough_one_from_an_extended_curve_in": "r²SCAN", "relaxation_energy_eV": {"HSE06": 0.16, "DD-r²SCAN": 0.18, "HISS": 0.26, "r²SCAN": 0.2}, "phonon_energy_meV": {"HSE06": 9, "DD-r²SCAN": 9, "HISS": 10, "r²SCAN": 9}, "Huang_Rhys_factor": {"HSE06": 17.0, "DD-r²SCAN": 19.0, "HISS": 27.0, "r²SCAN": 22.0}}, {"charge": 0, "net_spin_μB": 0, "structure_in_HSE06": "One Cd lies 0.65 Å from a 4-fold site of Si, with 5 Si at 2.37 to 2.78 Å. One Si lies between the sites, with 1 Cd at 2.42 Å and 9 Si at 2.47 to 3.13 Å. Those two atoms are 2.42 Å apart.", "relaxation_energy_eV": {"HSE06": 0.55, "DD-r²SCAN": 0.58, "HISS": 0.63, "r²SCAN": 0.54}, "phonon_energy_meV": {"HSE06": 11, "DD-r²SCAN": 12, "HISS": 12, "r²SCAN": 11}, "Huang_Rhys_factor": {"HSE06": 50.0, "DD-r²SCAN": 50.0, "HISS": 55.0, "r²SCAN": 47.0}}], "electron_capture": {"reaction": "Cd_i(+1) + e⁻ → Cd_i(0)", "centre": "attractive", "energy_released_eV": {"HSE06": 1.1, "DD-r²SCAN": 1.08, "HISS": 1.14, "r²SCAN": 0.91}, "barrier_rests_on_an_extended_curve_in": "HSE06, DD-r²SCAN, HISS and r²SCAN", "barrier_on_the_curves_eV": {"HSE06": "1.0 to 2.0, by where the extension begins", "DD-r²SCAN": "0.9 to over 2.5, by where the extension begins", "HISS": "0.7 to 1.7, by where the extension begins", "r²SCAN": "0.6 to over 2.5, by where the extension begins"}, "emitted_light_eV": {"HSE06": 0.55, "DD-r²SCAN": 0.5, "HISS": 0.51, "r²SCAN": 0.37}, "its_width_at_0_K_eV": {"HSE06": 0.08, "DD-r²SCAN": 0.07, "HISS": 0.08, "r²SCAN": 0.06}, "absorbed_light_that_frees_the_carrier_eV": {"HISS": 1.4}, "no_cross_section": "The curves give none."}, "hole_capture": {"reaction": "Cd_i(0) + h⁺ → Cd_i(+1)", "centre": "neutral", "energy_released_eV": {"HSE06": 0.04, "DD-r²SCAN": 0.07, "HISS": 0.28, "r²SCAN": -0.13}, "barrier_on_the_curves_eV": {"HSE06": 0.17, "DD-r²SCAN": 0.17, "HISS": "not found, as the level stops moving", "r²SCAN": 0.34}, "absorbed_light_that_frees_the_carrier_eV": {"HSE06": 0.59, "DD-r²SCAN": 0.65, "HISS": 0.91, "r²SCAN": 0.4}, "direct_multiphonon_cross_section_at_300_K_cm²": {"HSE06": 1.7e-17, "DD-r²SCAN": 2.3e-17, "r²SCAN": 9.4e-21}, "its_range_among_the_hybrids_in_decades": 0.1, "in_HSE06": {"coupling_eV_per_u½Å": 0.0024, "coupling_taken_at": "Cd_i(+1)", "Sommerfeld_factor_at_300_K": 1.0, "coefficient_at_300_K_cm³_per_s": 2.6e-10, "cross_section_cm²": {"150 K": 5e-20, "450 K": 9.9e-17}, "its_activation_energy_near_300_K_eV": 0.14}}, "agreement_between_methods": {"the_level_lies": {"in the gap's lower half": "HSE06, DD-r²SCAN and HISS", "outside the gap": "r²SCAN"}, "the_electron's_capture_is": {"inverted": "HSE06, DD-r²SCAN, HISS and r²SCAN"}, "the_hole's_capture_is": {"not inverted": "HSE06, DD-r²SCAN and r²SCAN", "inverted": "HISS"}, "range_of_λ_among_the_hybrids_as_percent_of_its_mean": 24}, "atoms_in_HSE06": {"orbital_that_takes_the_carrier": "By Löwdin's projections at x = 0.5 and one k-point, which can make like atoms differ, it has 36% on Si1 (mostly p) and 11% on Si5 (mostly p), and 8% on the half of the atoms that is furthest from the defect.", "bonds_and_near_distances_that_change_most_Å_from_+1_to_0": ["Si2–Cd1 4.080 → 2.783", "Si7–Cd1 2.917 → 3.900", "Si8–Cd1 2.918 → 3.900", "Si6–Cd1 2.743 → 3.493", "Si2–Si1 2.302 → 2.475", "Cd1–Si1 2.512 → 2.424"], "columns": "atom | place at x = 0, in Å from the defect's middle | move to x = 1, in Å | moments at x = 0 and 1, in μB", "nearest_atoms": ["Si1 | -0.84 -0.84 0.21 | -0.27 -0.27 0.42 | 0.27 0.00", "Cd1 | 0.94 0.94 0.20 | -0.64 -0.64 -0.97 | 0.04 0.00", "Si2 | -1.56 -1.56 -1.86 | 0.01 0.01 0.09 | 0.04 0.00", "Si3 | 1.27 -1.64 1.08 | 0.02 0.09 -0.01 | 0.02 0.00", "Si4 | -1.64 1.26 1.08 | 0.09 0.02 -0.01 | 0.02 0.00", "Si5 | 1.57 1.57 -2.08 | 0.09 0.09 -0.05 | 0.12 0.00", "Si6 | 2.81 2.81 -0.51 | -0.06 -0.06 0.10 | 0.02 0.00", "Si7 | -0.10 2.64 2.33 | 0.02 -0.01 0.00 | 0.01 0.00", "Si8 | 2.64 -0.10 2.33 | -0.01 0.02 0.00 | 0.01 0.00", "Si9 | -2.88 -2.88 -0.43 | -0.01 -0.01 0.04 | 0.03 0.00"]}, "curves_in_HSE06": {"columns": "x | Q in u½Å | the cell's energy in eV above its own minimum, of Cd_i(+1) | of Cd_i(0). Brackets mark a point that the curve leaves out, as one charge's electrons are changing their state there or before it, and a dash one that wasn't obtained.", "points": ["-0.89 | -12.99 | 2.387 | (3.375)", "-0.66 | -9.68 | 1.384 | (2.364)", "-0.45 | -6.61 | 0.616 | (1.528)", "-0.23 | -3.31 | 0.135 | 0.888", "0.00 | 0.00 | 0.000 | 0.545", "0.10 | 1.46 | 0.018 | 0.466", "0.20 | 2.93 | 0.062 | 0.412", "0.30 | 4.39 | 0.114 | 0.370", "0.40 | 5.85 | 0.162 | 0.328", "0.50 | 7.32 | 0.196 | 0.279", "0.60 | 8.78 | 0.209 | 0.219", "0.70 | 10.24 | 0.204 | 0.151", "0.80 | 11.70 | 0.184 | 0.081", "0.90 | 13.17 | 0.163 | 0.024", "1.00 | 14.63 | 0.156 | 0.000", "1.23 | 17.94 | 0.340 | 0.206", "1.37 | 20.01 | 0.761 | 0.663", "1.50 | 21.95 | 1.513 | 1.454", "1.62 | 23.77 | 2.678 | 2.658"]}, "host_crystal": {"primitive_cell_Å": ["0.0000 2.7221 -2.7221", "-2.7221 -2.7221 0.0000", "0.0000 2.7221 2.7221"], "supercell_matrix": [[-3, -6, -3], [-3, 0, 3], [-3, 0, -3]], "nearest_image_Å": 16.3, "means_over_directions_in_HSE06": {"optical_permittivity": 11.22, "static_permittivity": 11.2}, "masses_of_one_band_and_valley_in_HSE06": {"electron": {"density_of_states": 0.32, "harmonic_mean": 0.26}, "hole": {"density_of_states": 0.57, "harmonic_mean": 0.22}}}, "notes_on_the_results": {"notes_with_values_in_HSE06_unless_they_name_another_method": ["This Cd_i(+1) lies 0.46 eV above the lowest that was found at that charge, and so is metastable. The level between the two charges' lowest states is at 0.51 eV from the valence band's edge.", "Cd_i(+1) is never the lowest charge (a negative U), by at least 0.04 eV: +2 and 0 are equal at 0.55 eV from the valence band's edge.", "In HSE06, DD-r²SCAN, HISS and r²SCAN the range of the electron's barrier includes an extension from a point at which two orbitals seem to mix, which tends to be too high.", "In HSE06, DD-r²SCAN, HISS and r²SCAN an atom moves by over 0.6 Å, so one straight vibration describes the change only roughly.", "In HISS the level stops moving along the line before it reaches the valence band. An excited state, which an extended curve may follow, or other motions could still take it there, so this doesn't show that holes are captured slowly.", "In r²SCAN the level lies outside the gap, so one of the two charges would give up its carrier to a band."]}, "run_times": ["HSE06 relaxation and search for lower electronic states in our DFT code, 4 runs (217 atoms): 25 to 54 s each on one H200.", "HSE06 in our DFT code: both charges' relaxations, the points of both curves, and the searches for lower electronic states (217 atoms): 418 s on one H200.", "HSE06 relaxation of the perfect supercell, and band edges in the primitive cell, in our DFT code (216 atoms): 23 s on one H200.", "HSE06 electron–phonon couplings with the band edges in our DFT code (217 atoms): 212 s on one H200.", "DD-r²SCAN in our DFT code: both charges' relaxations, the points of both curves, and the searches for lower electronic states (217 atoms): 736 s on one H200.", "DD-r²SCAN relaxation of the perfect supercell, and band edges in the primitive cell, in our DFT code (216 atoms): 20 s on one H200.", "HISS in our DFT code: both charges' relaxations, the points of both curves, and the searches for lower electronic states (217 atoms): 397 s on one H200.", "HISS relaxation of the perfect supercell, and band edges in the primitive cell, in our DFT code (216 atoms): 29 s on one H100.", "r²SCAN in our DFT code: both charges' relaxations, the points of both curves, and the searches for lower electronic states (217 atoms): 3,417 s on 32 vCPUs (AMD EPYC).", "r²SCAN relaxation of the perfect supercell, and band edges in the primitive cell, in our DFT code (216 atoms): 44 s on 32 vCPUs (AMD EPYC)."]}